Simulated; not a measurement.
{"material": "amorphous SiO₂/largely crystalline HfO₂ with an oxide layer of Lu, at 3.6×10¹⁴ cations/cm²", "family": "thinner and thicker dipole layers between amorphous silica and largely crystalline hafnia", "design": {"dopant": "Lu", "codopant": null, "share": 50, "cations": 4}, "added_cations_1e14_per_cm2": {"Lu": 3.63}, "method": "Learned potentials made this structure. NEP89 quenched the two films, and PET-MAD relaxed them, and then, with every mass set to 25 u, melted the middle of the stack at 5000 K, held it at 3200 K for 4.5 ps, cooled it to 1400 K in 9 ps and then to 100 K, and relaxed it. r²SCAN at 500 eV (PAW, Γ point, dipole correction) then relaxed it for up to 12 steps, towards 0.12 eV/Å. Atoms tagged 0 stayed where the potentials put them, and those tagged 2 moved as one body. The undoped stacks' and crystalline oxides' values were calculated beforehand in the DFT code, with the same PAW files. A threshold shift is the vacuum step of a blank, which is the same stack with a layer of HfO₂, less this stack's. The blank's layer has as many cations as this one. What HSE06 adds to the blank is taken from a blank with eight. No cell was tested for whether bonds still join the silica to the hafnia.", "check_against_measurements": "At this dose the method failed its check. With La, Al and Y, mean shifts from the blank were 0.165 V off, where predicting no shift gives 0.166, though the three came out in the measured order. From the stack with no layer, which wasn't the check's zero, they were 0.05 V off. The measured values were interpolated or scaled from other doses, and the other elements and quantities are unchecked at this one. No measured shift was compared for Lu.", "limits": "There is no silicon channel, gate metal or fixed charge, and the layer was put at the interface by hand. The potentials have no explicit long-range electrostatics. PET-MAD's energies favour large dipoles more than r²SCAN's do, so it probably exaggerates differences between layers. The slab's free faces can set its gap. The melt's height is fixed by an assumed volume for each oxide, which the added thickness mostly repeats.", "note": "This is one small glass. Its step scatters from glass to glass by 0.6 to 1.2 V, depending on the layer, so only the mean of many is a prediction. A state's shares are as the DFT code divides it among the atoms, and another division would give other shares.", "zero_of_the_shifts": "The blank only adds HfO₂ to HfO₂, which should shift nothing, yet its vacuum step lies 0.21 ± 0.05 V from that of the stack with no layer, for an unknown cause. So the zero of these shifts is unsure by about that much, and those from the blank were mostly more negative than the measured ones. This layer's mean shift is negative from the blank and positive from the stack with no layer, so the calculation doesn't show which way it moves a threshold.", "threshold_shift_of_all_cells_V": {"mean": -0.047, "standard_error": 0.087, "cells": 128, "mean_from_the_stack_with_no_layer": 0.166}, "r2SCAN": {"vacuum_step_hafnia_less_silica_eV": -1.564, "slab_gap_eV": 4.043, "highest_filled_state_shares": {"O": 0.95, "Si": 0.03, "Hf": 0.01, "Lu": 0.0}, "lowest_empty_state_shares": {"O": 0.39, "Si": 0.0, "Hf": 0.61, "Lu": 0.0}, "threshold_shift_V": 0.879, "largest_force_left_eV_per_angstrom": 0.069, "dopants": {"Lu": {"effective_coordination_number": 5.01, "oxygen_bond_angstrom": 2.201, "share_of_its_oxygens_on_Si": 0.33, "share_of_its_oxygens_on_Hf": 0.72}}, "Si_O_Si_bridges": 42, "oxygens_on_one_Si": 12, "O_O_bonds": 0}, "structure_from_the_learned_potentials": {"cell_angstrom": [10.5, 10.5, 28.0], "elements": "O O O Si O Si Si Si O O O O O O Si O Si Si O O O O O O Si O Si O O Si Si Si O Si O O O Si Si O O O O O O O O Si O O O Si O Si O O O O O O Si O Si O Si O Si O Si O Si O O O O O O O Hf O O O O O O Hf Hf Hf O Hf O Hf O O Hf O O O O O O O O O O Hf O O Hf O O O O Hf O Hf Hf O O O O Hf O Hf O O Hf O O O Hf Hf O O Hf Hf Hf Hf O Hf Hf O O Hf O O O Lu O Lu O O Lu Lu", "tags": "1010001111111110011110001100010101011111001110111010111000000010011100001121121121221222111112221212112112221122111122222121122111112122222122211111111111", "positions_angstrom": [[4.4, 8.104, 11.14], [4.009, 0.845, 5.872], [9.066, 3.338, 13.243], [4.506, 9.771, 5.987], [3.148, 3.468, 6.34], [2.521, 4.906, 6.936], [3.444, 4.932, 9.917], [8.276, 3.051, 9.121], [2.453, 7.314, 12.568], [9.25, 4.766, 15.746], [6.615, 3.156, 9.05], [10.31, 0.138, 12.134], [2.09, 5.472, 10.678], [5.413, 6.424, 13.241], [2.623, 2.392, 14.114], [4.399, 2.02, 8.232], [7.486, 9.611, 6.179], [5.142, 2.538, 9.556], [1.941, 1.233, 13.182], [5.456, 1.456, 10.728], [5.489, 9.913, 12.673], [7.993, 0.663, 6.037], [10.472, 0.589, 6.422], [8.596, 8.468, 5.764], [6.094, 0.07, 11.281], [6.869, 7.026, 11.23], [9.773, 7.464, 6.32], [3.448, 8.718, 5.276], [9.188, 4.302, 8.45], [0.703, 0.255, 13.524], [3.411, 1.947, 6.935], [6.813, 6.057, 12.537], [0.634, 7.739, 5.431], [7.886, 3.204, 12.172], [2.069, 1.305, 7.593], [1.224, 9.356, 14.029], [10.495, 6.642, 12.201], [9.066, 9.722, 11.675], [9.497, 7.24, 13.314], [6.051, 3.928, 14.482], [2.666, 6.396, 6.228], [0.243, 10.16, 8.818], [9.24, 8.844, 10.336], [3.924, 3.412, 10.206], [7.046, 4.567, 11.993], [9.349, 5.873, 6.248], [6.027, 9.716, 9.938], [1.471, 6.83, 11.402], [1.109, 7.837, 10.141], [8.902, 1.745, 8.316], [6.756, 2.152, 12.815], [9.834, 4.478, 6.961], [4.758, 5.643, 10.493], [5.512, 2.552, 13.844], [8.531, 2.854, 10.718], [1.863, 9.152, 7.116], [10.144, 7.732, 7.897], [6.03, 9.548, 5.406], [9.42, 3.087, 6.156], [0.948, 4.583, 7.11], [9.185, 1.55, 6.716], [3.348, 5.159, 8.293], [5.42, 7.092, 10.46], [7.209, 9.273, 7.742], [2.166, 7.961, 6.002], [5.793, 4.376, 19.181], [10.459, 8.603, 9.266], [5.549, 1.28, 14.882], [1.078, 0.036, 7.478], [4.611, 9.432, 7.585], [5.838, 8.989, 8.54], [5.655, 7.423, 8.928], [5.966, 2.866, 17.06], [0.277, 2.597, 16.933], [1.689, 4.407, 22.672], [8.077, 6.398, 13.553], [6.133, 8.427, 15.039], [4.128, 0.898, 22.721], [7.027, 2.659, 18.715], [8.24, 1.017, 18.415], [1.724, 2.66, 20.715], [8.621, 6.846, 17.841], [1.688, 0.907, 22.668], [6.94, 7.901, 22.672], [0.341, 0.873, 19.011], [5.565, 4.401, 21.198], [0.317, 4.404, 21.196], [8.234, 6.15, 22.296], [2.824, 1.016, 18.348], [4.27, 8.015, 13.121], [3.474, 7.755, 15.03], [9.902, 5.349, 17.579], [6.219, 8.001, 18.825], [4.13, 4.4, 22.722], [5.565, 0.899, 21.199], [9.378, 0.903, 22.724], [0.386, 4.442, 19.078], [1.726, 9.652, 20.714], [8.096, 4.286, 18.079], [9.381, 4.402, 22.722], [1.173, 6.177, 17.008], [1.01, 7.858, 19.126], [9.697, 2.655, 20.906], [2.872, 4.12, 18.39], [6.558, 5.966, 16.474], [8.232, 9.65, 22.297], [9.702, 9.655, 20.908], [4.449, 2.65, 20.908], [6.878, 9.9, 18.385], [5.361, 9.901, 17.08], [6.975, 6.152, 20.713], [9.7, 6.152, 20.903], [2.873, 8.842, 17.264], [10.169, 3.098, 14.858], [8.374, 2.229, 15.862], [2.392, 6.025, 18.606], [8.231, 2.652, 22.299], [4.45, 9.649, 20.906], [6.976, 9.646, 20.715], [6.94, 4.404, 22.669], [1.69, 7.901, 22.666], [7.278, 3.967, 15.966], [1.726, 6.149, 20.71], [9.636, 0.798, 16.928], [1.478, 3.548, 14.22], [4.45, 6.15, 20.906], [0.314, 0.905, 21.198], [8.82, 8.719, 12.969], [0.372, 9.702, 16.937], [4.214, 6.571, 17.964], [1.614, 9.722, 18.56], [1.607, 2.615, 18.519], [9.382, 7.9, 22.718], [5.756, 0.982, 19.063], [0.317, 7.901, 21.194], [5.568, 7.899, 21.199], [2.981, 6.149, 22.294], [2.98, 2.651, 22.297], [4.13, 7.899, 22.722], [6.678, 6.032, 18.496], [2.982, 9.648, 22.296], [6.974, 2.65, 20.716], [6.937, 0.9, 22.669], [4.606, 8.039, 16.62], [9.957, 7.357, 14.862], [4.009, 2.779, 13.316], [2.95, 1.91, 15.608], [7.982, 7.516, 15.827], [8.051, 9.722, 16.514], [6.888, 10.281, 14.4], [7.707, 0.106, 11.675], [10.269, 0.984, 14.709], [4.422, 1.348, 16.928], [1.387, 8.131, 15.663]]}, "structure_after_r2SCAN": {"cell_angstrom": [10.5, 10.5, 28.0], "elements": "O O O Si O Si Si Si O O O O O O Si O Si Si O O O O O O Si O Si O O Si Si Si O Si O O O Si Si O O O O O O O O Si O O O Si O Si O O O O O O Si O Si O Si O Si O Si O Si O O O O O O O Hf O O O O O O Hf Hf Hf O Hf O Hf O O Hf O O O O O O O O O O Hf O O Hf O O O O Hf O Hf Hf O O O O Hf O Hf O O Hf O O O Hf Hf O O Hf Hf Hf Hf O Hf Hf O O Hf O O O Lu O Lu O O Lu Lu", "tags": "1010001111111110011110001100010101011111001110111010111000000010011100001121121121221222111112221212112112221122111122222121122111112122222122211111111111", "positions_angstrom": [[4.389, 8.162, 11.092], [4.009, 0.845, 5.872], [9.164, 3.548, 13.154], [4.506, 9.771, 5.987], [3.148, 3.468, 6.34], [2.521, 4.906, 6.936], [3.461, 4.96, 9.918], [8.279, 3.061, 9.098], [2.47, 7.375, 12.558], [9.404, 4.988, 15.642], [6.625, 3.178, 9.018], [10.305, 0.288, 12.052], [2.112, 5.506, 10.676], [5.461, 6.55, 13.23], [2.713, 2.571, 13.97], [4.399, 2.02, 8.232], [7.486, 9.611, 6.179], [5.153, 2.572, 9.534], [1.998, 1.436, 13.024], [5.488, 1.511, 10.715], [5.446, 10.019, 12.647], [7.993, 0.663, 6.037], [10.472, 0.589, 6.422], [8.596, 8.468, 5.764], [6.085, 0.112, 11.249], [6.877, 7.146, 11.222], [9.773, 7.464, 6.32], [3.448, 8.718, 5.276], [9.188, 4.302, 8.45], [0.761, 0.459, 13.398], [3.411, 1.947, 6.935], [6.862, 6.176, 12.527], [0.634, 7.739, 5.431], [7.971, 3.354, 12.114], [2.069, 1.305, 7.593], [1.289, 9.56, 13.903], [10.527, 6.664, 12.182], [9.092, 9.806, 11.641], [9.568, 7.322, 13.285], [6.161, 4.133, 14.379], [2.666, 6.396, 6.228], [0.243, 10.16, 8.818], [9.236, 8.891, 10.324], [3.942, 3.442, 10.194], [7.132, 4.714, 11.911], [9.349, 5.873, 6.248], [6.033, 9.754, 9.916], [1.502, 6.865, 11.389], [1.117, 7.869, 10.134], [8.902, 1.745, 8.316], [6.856, 2.303, 12.765], [9.834, 4.478, 6.961], [4.766, 5.676, 10.515], [5.607, 2.759, 13.756], [8.567, 2.887, 10.685], [1.863, 9.152, 7.116], [10.144, 7.732, 7.897], [6.03, 9.548, 5.406], [9.42, 3.087, 6.156], [0.948, 4.583, 7.11], [9.185, 1.55, 6.716], [3.348, 5.159, 8.293], [5.419, 7.127, 10.464], [7.209, 9.273, 7.742], [2.166, 7.961, 6.002], [5.95, 4.666, 19.08], [10.455, 8.612, 9.262], [5.638, 1.509, 14.813], [1.078, 0.036, 7.478], [4.611, 9.432, 7.585], [5.838, 8.989, 8.54], [5.655, 7.423, 8.928], [6.099, 3.145, 16.951], [0.412, 2.853, 16.819], [1.859, 4.714, 22.573], [8.13, 6.514, 13.544], [6.224, 8.646, 14.989], [4.298, 1.205, 22.623], [7.158, 2.949, 18.612], [8.366, 1.296, 18.316], [1.894, 2.968, 20.616], [8.767, 7.119, 17.743], [1.858, 1.214, 22.569], [7.111, 8.209, 22.574], [0.472, 1.178, 18.928], [5.736, 4.708, 21.1], [0.488, 4.711, 21.098], [8.404, 6.457, 22.198], [2.94, 1.319, 18.239], [4.284, 8.12, 13.07], [3.546, 8.005, 14.984], [10.038, 5.619, 17.457], [6.362, 8.291, 18.714], [4.301, 4.707, 22.624], [5.736, 1.206, 21.101], [9.549, 1.21, 22.625], [0.528, 4.75, 18.974], [1.896, 9.959, 20.615], [8.254, 4.548, 17.976], [9.552, 4.709, 22.623], [1.305, 6.464, 16.904], [1.119, 8.159, 19.029], [9.867, 2.962, 20.808], [2.994, 4.404, 18.264], [6.706, 6.21, 16.391], [8.402, 9.957, 22.199], [9.872, 9.962, 20.81], [4.619, 2.957, 20.81], [6.998, 10.198, 18.277], [5.482, 10.188, 16.989], [7.146, 6.46, 20.614], [9.87, 6.46, 20.804], [2.999, 9.135, 17.192], [10.297, 3.332, 14.747], [8.496, 2.486, 15.774], [2.517, 6.3, 18.501], [8.401, 2.959, 22.2], [4.621, 9.956, 20.807], [7.147, 9.954, 20.616], [7.111, 4.711, 22.57], [1.86, 8.208, 22.567], [7.402, 4.243, 15.854], [1.897, 6.456, 20.611], [9.744, 1.075, 16.831], [1.6, 3.757, 14.089], [4.621, 6.457, 20.807], [0.485, 1.213, 21.1], [8.923, 8.804, 12.939], [0.488, 9.986, 16.84], [4.338, 6.85, 17.879], [1.733, 10.02, 18.456], [1.726, 2.903, 18.415], [9.552, 8.207, 22.62], [5.89, 1.284, 18.97], [0.488, 8.208, 21.095], [5.739, 8.206, 21.1], [3.152, 6.456, 22.196], [3.151, 2.958, 22.199], [4.301, 8.206, 22.624], [6.834, 6.316, 18.401], [3.152, 9.956, 22.198], [7.144, 2.957, 20.617], [7.108, 1.208, 22.57], [4.716, 8.32, 16.543], [10.062, 7.518, 14.815], [4.113, 2.965, 13.2], [3.036, 2.066, 15.459], [8.097, 7.805, 15.76], [8.16, 9.981, 16.424], [6.953, 10.505, 14.291], [7.688, 0.127, 11.709], [10.363, 1.215, 14.591], [4.542, 1.631, 16.82], [1.478, 8.394, 15.597]]}, "run_times": ["melt and quench of 2 cells with the learned potential PET-MAD, 64 runs (154 atoms): 1,735 to 4,875 s each on 4 vCPUs (AMD EPYC, Intel Xeon).", "r²SCAN relaxation, 128 runs (154 atoms): 93 to 988 s each on 16 vCPUs (AMD EPYC, Intel Xeon).", "HSE06 single point, 4 runs (154 atoms): 385 to 633 s each on 16 vCPUs (AMD EPYC, Intel Xeon)."]}